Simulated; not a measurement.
{"formula": "Ti3Zn", "space_group": "I4/mmm", "property": "plasma frequency and Fermi velocity", "method": {"name": "r²SCAN", "program": "The DFT code and BoltzTraP2 26.3.1", "known_error": "In our tests on 28 metals, its plasma frequencies missed the measured ones by 13% in the median and were mostly too high, most of all in the magnets Fe and FeSn, at 1.7 and 2.6 times the measured."}, "notes": ["BoltzTraP2 interpolated the bands from 1231 irreducible k-points. The sums over the Fermi surface are at 300 K, without spin–orbit coupling, averaged over magnetic domains. The plasma frequency is Drude's, unscreened. All electrons are taken to have one mean free path λ, which isn't calculated. Correlations that make electrons heavier are left out.", "These are the figures of the magnetic order that is given, and can change much with that order."], "caution": "The crystal's structure or ground state is in some doubt; see the notes after the results.", "values": {"plasma_frequency_eV": 2.68, "rms_fermi_velocity_1e5_m_per_s": 2.29, "resistivity_times_mean_free_path_1e-16_ohm_m2": 17.2, "lowest_plasma_frequency_eV": 2.25, "highest_plasma_frequency_eV": 2.87, "resistivity_times_mean_free_path_along_best_axis_1e-16_ohm_m2": 15.2, "resistivity_times_mean_free_path_along_worst_axis_1e-16_ohm_m2": 23.1}, "structure": {"cell": {"a": 3.928, "c": 8.397}, "sites": [["Ti", "2a", 0, 0, 0], ["Ti", "4d", 0, 0.5, 0.25], ["Zn", "2b", 0, 0, 0.5]], "relaxed_in": "r²SCAN", "starting_structure": "a calculated one from the Open Quantum Materials Database"}, "ground_state": {"method": "r²SCAN", "program": "dft", "energy_above_hull_meV_per_atom": 28, "magnetic_order": "antiferromagnetic"}, "notes_on_the_results": {"notes": ["The plasma frequency is 2.87 eV in the ab plane and 2.25 along c, with a root mean square of 2.68. On their own k-mesh, these sums have 0.85 states per eV and atom at the Fermi level.", "The resistivity times λ is 15.2 × 10⁻¹⁶ Ω m² in the ab plane and 23.1 along c, with a harmonic mean of 17.2.", "The remaining notes are on the crystal's structure and ground state.", "Another structure of this formula, one built by analogy with a form of Ti₃Hg, in space group Pm-3n, lies 18 meV per atom below the crystal.", "DFT often gives a metal weak moments that the real one lacks, so this one's may not be real.", "In its magnetic order, a distortion strains the crystal by up to 0.8% and shifts atoms by up to 0.01 Å, which is averaged out in the structure that is given."]}, "run_times": {"this_property": ["r²SCAN single point with band energies, 6 runs (8 atoms, 1,600 k-points, spin-polarised): from 31 s (bands at 616 k-points) to 45 s (bands at 448 k-points) on 16 vCPUs (AMD EPYC), summing to 3.6 min.", "BoltzTraP2, band interpolation and Boltzmann transport, 3 runs (8 atoms, 14 bands): from 6 s (163 irreducible k-points) to 12 s (1,231 irreducible k-points) on 4 vCPUs (AMD EPYC), summing to 25 s.", "Together these used 60 vCPU-minutes."]}}